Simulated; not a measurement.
{"formula": "CsLu3Cu2Te6", "space_group": "C2/m", "property": "electric field gradients and quadrupole couplings", "method": {"name": "r²SCAN+rVV10", "program": "dft", "known_error": "In our tests on 74 crystals, 83 quadrupole couplings of various elements lay typically 10% from the measured ones, and within 25% four times in five, though small ones can be far off."}, "notes": ["The gradients are for atoms at rest. Vzz is the tensor's principal value of largest size. A coupling is the size of eQVzz/h, for the isotope's tabulated quadrupole moment Q (Stone, IAEA, INDC(NDS)-0833, 2021). A site's number counts its element's sites in the structure's order.", "Spin–orbit coupling is left out, which can move the gradients at and beside Lu and Te. In our tests it moved some heavy elements' by next to nothing, and Bi's in Bi₂Se₃ by over half.", "The remaining notes are on the crystal's structure and ground state.", "r²SCAN+rVV10 puts Cu's and Ag's filled d levels too high, so such a compound's gap is typically 0.6 to 1.1 eV too narrow, and can close.", "With spin–orbit coupling a gap in r²SCAN+rVV10 is usually too narrow, so it needn't be nearer the real one than the gap without."], "structure": {"cell": {"a": 18.3, "b": 4.224, "c": 10.496, "beta": 114.25}, "sites": [["Cs", "2a", 0, 0, 0], ["Lu", "2c", 0, 0, 0.5], ["Lu", "4i", 0.2869, 0, 0.3638], ["Cu", "4i", 0.2712, 0, 0.0799], ["Te", "4i", 0.1385, 0, 0.4177], ["Te", "4i", 0.2994, 0, 0.8582], ["Te", "4i", 0.4239, 0, 0.2804]], "relaxed_in": "r²SCAN+rVV10", "starting_structure": "a calculated one, made by putting other elements into a structure from the Materials Project or the Crystallography Open Database and relaxing it with the learned potential PET-OMat"}, "values": {"sites": {"Cs": {"Vzz_1e21_V_per_m2": 6.76, "asymmetry": 0.73, "isotope": "133Cs", "quadrupole_coupling_size_MHz": 0.561, "highest_NQR_line_MHz": 0.113}, "Lu1": {"Vzz_1e21_V_per_m2": 7.63, "asymmetry": 0.66, "isotope": "175Lu", "quadrupole_coupling_size_MHz": 644, "highest_NQR_line_MHz": 132}, "Lu2": {"Vzz_1e21_V_per_m2": -6.83, "asymmetry": 0.18, "isotope": "175Lu", "quadrupole_coupling_size_MHz": 576, "highest_NQR_line_MHz": 123}, "Cu": {"Vzz_1e21_V_per_m2": 1.19, "asymmetry": 0.69, "Vzz_axis": "towards a neighbouring Te", "isotope": "63Cu", "quadrupole_coupling_size_MHz": 6.35, "highest_NQR_line_MHz": 3.42}, "Te1": {"Vzz_1e21_V_per_m2": 4.66, "asymmetry": 0.58}, "Te2": {"Vzz_1e21_V_per_m2": -19.5, "asymmetry": 0.09}, "Te3": {"Vzz_1e21_V_per_m2": 10.9, "asymmetry": 0.48}}}, "ground_state": {"method": "r²SCAN+rVV10", "program": "dft", "energy_above_hull_meV_per_atom": 0, "magnetic_order": "none"}, "notes_on_the_results": {"notes": ["By Löwdin's projections, Cu's d orbitals hold 9.82 electrons, and dxy + dx²−y² − (dxz + dyz)/2 − dz² is +0.07, with z along the axis of Vzz. These counts move charge from anions to cations, so they compare only between sites with like neighbours, and to about 0.03 electron. A positive imbalance makes Vzz more positive, but uneven p orbitals, which aren't counted, often outweigh it."]}, "run_times": {"this_property": ["r²SCAN+rVV10 single point with electric field gradients (12 atoms, 108 k-points): 23 s on 16 vCPUs (Intel Xeon).", "r²SCAN+rVV10 single point (12 atoms, 108 k-points): 32 s on 16 vCPUs (Intel Xeon).", "Together these used 15 vCPU-minutes."]}}